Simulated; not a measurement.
{"formula": "Ca3YSe4", "space_group": "Cmmm", "property": "Bader charges", "method": {"name": "r²SCAN+rVV10, with Bader's analysis of the density", "program": "our DFT code", "known_error": "In our tests on over 100 crystals, our DFT code's and VASP's mean charges of an element differed by 0.01 e in the median, and by about 0.3 e at most, in perchlorates, where our DFT code's match a calculation with all the electrons."}, "notes": ["A Bader charge is not an oxidation state: in a salt it's usually smaller, and in an alloy it also counts how the atoms share the space.", "Our own script averages the atoms' charges, and gives any maximum of the density on a bond between two like atoms of a non-metal or metalloid to those atoms.", "Electrons between the atoms, as in an electride, count as an atom's unless the density has a maximum there."], "structure": {"cell": {"a": 8.283, "b": 11.691, "c": 4.126}, "sites": [["Ca", "2a", 0, 0, 0], ["Ca", "4f", 0.25, 0.25, 0.5], ["Y", "2b", 0.5, 0, 0], ["Se", "4h", 0.2536, 0, 0.5], ["Se", "4i", 0, 0.2527, 0]], "relaxed_in": "r²SCAN+rVV10", "starting_structure": "a calculated one from the Alexandria database"}, "values": {"mean_charges_e": {"Ca": 1.45, "Y": 1.82, "Se": -1.54}, "mean_basin_volumes_Å3": {"Ca": 13.7, "Y": 16.1, "Se": 35.7}}, "ground_state": {"method": "r²SCAN+rVV10", "program": "our DFT code", "energy_above_hull_meV_per_atom": 13, "magnetic_order": "none"}, "run_times": {"this_property": ["Our DFT code, r²SCAN+rVV10 single point with Bader charges (8 atoms, 432 k-points): 32 s on 4 vCPUs (AMD EPYC)."]}}